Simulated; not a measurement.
{"material": "amorphous Y₆₅Zr₁₉Hf₁₀Ta₆ oxide", "family": "amorphous high-κ oxides", "design": {"base": "Y", "second": "Hf", "second_percent": 10, "third": "Zr", "third_percent": 19, "fourth": "Ta", "fourth_percent": 6, "nitrogen": 0}, "nominal_atomic_percent": {"Hf": 3.7, "O": 63.03, "Ta": 2.22, "Y": 24.03, "Zr": 7.02}, "method": "The learned potential PET-MAD-S 1.6 cooled 6 melts of about 100 atoms (starting temperature 3500 to 4300 K) at 85 to 700 K/ps, with its pressure corrected to DFT's, to 45% of their starting temperature, and then to 300 K in a few ps. r²SCAN+rVV10 then relaxed each glass's atoms and volume at 0 K. Springs kept the hot anions from pairing. So fast a quench leaves more disorder than a real glass has, and the composition may really crystallise or unmix. VASP then calculated the cells in r²SCAN+rVV10 at one k-point, without spin. A cell counts as relaxed if no force is over 0.15 eV/Å. A learned potential proposes how the ions follow a strain or a field, and directions in which it slides are pinned. That can leave one cell's modulus a fifth too high. The moduli are Voigt's averages, an upper bound. Neighbours are counted within 1.32 times the cation's usual distance to its three nearest anions, and their means are over the cations. The mean bond length averages each kind of bond's median. The formation energy is from the elements' crystals and molecules, whose runs had their own cutoff and k-meshes, with no correction. The electrons' responses are plain r²SCAN's. The spectrum is of independent electrons on a finer mesh, with the empty bands raised by HSE06's shift. Tauc's line is fitted where α is 30,000 to 200,000 per cm, and no gap is given where it ends well below the cells' lowest transitions. The index is at 633 nm, from ε∞ in a finite field, with that spectrum's dispersion.", "check_against_measurements": {"summary": "Against measurements on dense films and bulk glasses of oxides and oxynitrides, this method's mean error, and its root-mean-square error in a change, were: density 1% low and 5% (45 cases); Young's modulus 18% low and 21% (29 cases); index 1% high and 3% (34 cases); dielectric constant κ 3% low and 37% (76 cases); Tauc gap 13% low and 23% (31 cases, and 1 with no value). Over amorphous materials of all sorts, they were 1% high and 2% for 50 bond lengths, and 1% high and 13% for 53 coordination numbers. No formation energy or thermal conductivity was compared.", "properties": {"density": {"bar": "met", "least_change_taken_as_resolved": "12%"}, "Young's modulus": {"bar": "missed, with an error in a change of 21% (23% among films), against a bar of 11% and 64% for predicting no change", "least_change_taken_as_resolved": "26%"}, "refractive index": {"bar": "missed, with an error in a change of 4.1% among films, against a bar of 3.5% and 19% for predicting no change", "least_change_taken_as_resolved": "7%"}, "dielectric constant κ": {"bar": "missed, with an error in a change of 37% (45% among films), against a bar of 15% and 90% for predicting no change", "least_change_taken_as_resolved": "57%"}, "Tauc gap": {"bar": "missed, with an error in a change of 23%, against a bar of 9% and 39% for predicting no change", "least_change_taken_as_resolved": "26%"}, "mean bond length": {"bar": "missed, with an error in a change of 2.7% among films, against a bar of 2% and 22% for predicting no change", "least_change_taken_as_resolved": "4%"}, "mean coordination number": {"bar": "missed, with an error in a change of 13% (15% among films), against a bar of 10% and 69% for predicting no change", "least_change_taken_as_resolved": "17%"}}}, "density_g_per_cm3": {"mean": 5.895, "standard_error": 0.045, "cells": 6}, "youngs_modulus_gpa": {"mean": 113.899, "standard_error": 3.934, "cells": 6}, "refractive_index": {"mean": 2.045, "standard_error": 0.009, "cells": 4}, "static_dielectric_constant": {"mean": 20.186, "standard_error": 1.223, "cells": 4}, "tauc_gap_ev": {"mean": 5.182, "standard_error": 0.046, "cells": 4}, "mean_coordination": {"mean": 6.238, "standard_error": 0.05, "cells": 6}, "mean_bond_length_angstrom": {"mean": 2.226, "standard_error": 0.004, "cells": 6}, "formation_energy_ev_per_atom": {"mean": -3.757, "standard_error": 0.007, "cells": 6}, "reuss_lower_bound_on_youngs_modulus_gpa": 94.031, "neighbours": {"Hf": {"O": {"number": 5.87, "median_distance_angstrom": 2.089}}, "O": {"Hf": {"number": 0.355, "median_distance_angstrom": 2.089}, "Ta": {"number": 0.197, "median_distance_angstrom": 1.975}, "Y": {"number": 2.439, "median_distance_angstrom": 2.297}, "Zr": {"number": 0.668, "median_distance_angstrom": 2.114}}, "Ta": {"O": {"number": 5.769, "median_distance_angstrom": 1.975}}, "Y": {"O": {"number": 6.393, "median_distance_angstrom": 2.297}}, "Zr": {"O": {"number": 6.048, "median_distance_angstrom": 2.114}}}, "spectrum": {"note": "Near and below the gap it includes the defect states that so fast a quench leaves.", "photon_energy_ev": [4.2, 4.7, 5.2, 5.7, 6.2, 6.7, 7.2, 7.7, 8.2], "epsilon_2": [0.0, 0.0, 0.041, 0.337, 1.079, 2.5, 3.703, 4.619, 5.021]}, "notes_on_the_results": {"remarks": ["2 of the 6 melts showed Bragg peaks at first, and ended amorphous only when cooled again, faster.", "HSE06's highest filled and lowest empty levels at Γ, which may be a defect's, lie 5.21, 5.05, 5.17, 4.70 eV apart in the cells. It puts the six levels on each side of the gap 1.08 eV further apart, on average, than r²SCAN does.", "Tauc's line is fitted to the cells' mean r²SCAN spectrum of independent electrons, raised by that much, where α is 30,000 to 200,000 cm⁻¹. α first reaches 10,000 cm⁻¹ at 5.35 eV and 100,000 cm⁻¹ at 6.10 eV.", "The cells' own indices are 2.057, 2.021, 2.042, 2.061, and those cells' mean density is 5.904 g/cm³."]}, "run_times": ["melt and quench on the learned potential PET-MAD-S 1.6 (with VASP's single points, to correct its pressure), 6 runs (100 to 103 atoms): 7,815 to 13,052 s each on 4 vCPUs (AMD EPYC).", "r²SCAN+rVV10 relaxation in VASP, 6 runs (100 to 103 atoms): 311 to 625 s each on 16 vCPUs (AMD EPYC, Intel Xeon).", "r²SCAN response to a field in VASP, 4 runs (100 to 103 atoms): 1,234 to 2,660 s each on 16 vCPUs (AMD EPYC, Intel Xeon).", "r²SCAN+rVV10 force constants in VASP, 4 runs (100 to 103 atoms): 588 to 962 s each on 16 vCPUs (AMD EPYC).", "r²SCAN+rVV10 elastic constants in VASP, 6 runs (100 to 103 atoms): 792 to 2,028 s each on 16 vCPUs (AMD EPYC, Intel Xeon).", "HSE06 levels in VASP, 4 runs (100 to 103 atoms): 292 to 420 s each on 16 vCPUs (AMD EPYC).", "r²SCAN optical spectrum in VASP, 4 runs (100 to 103 atoms): 579 to 1,170 s each on 16 vCPUs (AMD EPYC, Intel Xeon)."]}